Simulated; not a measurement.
{"formula": "Zr4AuC3", "space_group": "P6_3/mmc", "property": "optical response and colour of a metal", "method": {"name": "r²SCAN", "program": "dft", "known_error": "In our tests on 21 metals, its reflectance near 633 nm missed the measured one by 4 percentage points in the median, but by 19 to 28 in copper, TiN and AuAl₂, and in an earlier test by 38 in VN."}, "notes": ["The spectrum is that of independent particles, without local fields or spin–orbit coupling. The free electrons' damping isn't calculated, but taken as 0.1 eV. The transitions between bands are smeared by 0.1 eV, and their lifetimes, which would smooth peaks and dips, are left out.", "A reflectance is a flat surface's at normal incidence, and the colour is that of its mirror reflection in daylight. They and ε are means over polarisations. The film is free-standing and has that mean ε, and the sunlight is AM1.5G. The sphere is far smaller than the wavelength, and a value for a range is a mean over photon energy. The dip is the lowest clear local minimum from 390 to 750 nm, and its place is only rough.", "These are the figures of the magnetic order that is given, and can change much with that order. The plasma energy and colour can be far off if the moments are false.", "The lowest plasmon is taken as the first energy at which ε₁ rises through zero with an ε₂ under 2, or under 5 if that zero is sharp. The strongest peak of energy loss can lie far higher. Over 8 eV ε₁ often grazes zero, so the plasmon can be many eV wide, and another zero could have counted. Its energy hasn't been tested against measurement."], "caution": "The crystal's structure or ground state is in some doubt; see the notes after the results.", "values": {"unscreened_plasma_energy_of_free_electrons_eV": 3.25, "least_unscreened_plasma_energy_over_polarisations_eV": 2.48, "polarisation_of_plasmon_and_onset": "across c", "lowest_plasmon_eV": 15.59, "interband_onset_eV": null, "reflectance_percent": {"450 nm": 42, "550 nm": 43, "633 nm": 51, "650 nm": 51}, "permittivity_at_633_nm": {"ε1": 0.48, "ε2": 18}, "dip_in_reflectance": {"wavelength_nm": 440, "reflectance_percent": 42}, "interband_ε2": {"0.5 eV": 45, "0.75 eV": 37, "1 eV": 30, "1.25 eV": 32, "1.5 eV": 19, "2 eV": 17, "3 eV": 13, "5 eV": 7.9}, "colour_CIELAB": {"L*": 73, "a*": 4, "b*": 3, "C*": 5}, "sunlight_absorbed_by_an_opaque_piece_percent": 48, "daylight_through_a_10_nm_film_percent": 33, "width_of_hyperbolic_range_eV": 0.0, "absorption_of_a_small_sphere_in_water_um2_per_um3": {"400 to 700 nm": 16, "700 to 1350 nm": 5.9}, "mean_interband_ε2_from_800_to_2500_nm": 32}, "structure": {"cell": {"a": 3.357, "c": 24.67}, "sites": [["Zr", "4e", 0, 0, 0.1604], ["Zr", "4f", "1/3", "2/3", 0.0531], ["Au", "2c", "1/3", "2/3", 0.25], ["C", "2a", 0, 0, 0], ["C", "4f", "1/3", "2/3", 0.6124]], "relaxed_in": "r²SCAN", "starting_structure": "a calculated one from the Open Quantum Materials Database"}, "ground_state": {"method": "r²SCAN", "program": "dft", "energy_above_hull_meV_per_atom": 10, "magnetic_order": "ferromagnetic", "kind_of_order_is_decided_in_this_method": false}, "notes_on_the_results": {"notes": ["The free electrons' plasma energy is 3.25 eV (3.6 across c and 2.5 along c). The plasmon is given for light polarised across c, where the crystal conducts best. That polarisation's ε₁ first rises through zero at 0.92 eV, but with an ε₂ of 30 that is too damped to count as a plasmon. The lowest zero that is sharp, or has little loss, is the plasmon at 15.59 eV.", "Up to 8 eV, the mean ε₂ of the transitions between bands has a local peak of 8.9 at 7.2 eV. For light polarised across c, the ε₂ of the transitions between bands is already over 1 at 0.3 eV, the lowest energy that is looked at, so no onset is given. A clear window, in which it stays under 1 just above the plasmon, is looked for only where the plasmon lies under 5 eV.", "At 633 nm, depending on the polarisation, it reflects 48% across c and 57% along c, a contrast of 9 points.", "The absorption of a small sphere of it in water has no strong, clear peak between 0.5 and 5 eV, but rises to 50 μm² per μm³ by 5 eV. The sphere's plasmon needs ε₁ near −3.5 and a small ε₂.", "From 3.44 eV to 4.17 eV, ε₁ is negative for one polarisation and positive for another, and that is the widest of several such stretches. But to count as hyperbolic it has to be larger in size than ε₂ in both, and no such range is 0.05 eV wide. Within that stretch it comes nearest at 3.60 eV, where ε is −1.6 + 13i across c and 1.8 + 7.5i along c.", "The remaining notes are on the crystal's structure and ground state.", "DFT often gives a metal weak moments that the real one lacks, so this one's may not be real.", "The moments vanish in a run with spin–orbit coupling, so the magnetic order that is given may exist only without it."]}, "run_times": {"this_property": ["r²SCAN single point with independent-particle optics (16 atoms, 450 k-points, 196 bands, k·p interpolation between the k-points, spin-polarised): 98 s on 16 vCPUs (AMD EPYC)."]}}